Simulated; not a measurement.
{"formula": "Li(H2SeO3)(HSeO3)", "space_group": "Pc", "property": "relaxed structure and ground state", "method": {"name": "LAK", "program": "VASP 6.6.1", "in_general": "The crystal is relaxed with density functional theory in VASP, a plane-wave PAW code, using LAK, a meta-GGA functional, with spin. DFT starts from a learned potential's guess (PET-MAD or PET-OMat) where that lies near the starting structure, and from the starting structure too where the guess goes far. A few collinear magnetic orders are tried wherever a moment survives, and the relaxation keeps the starting symmetry unless such an order lowers it. All this is at 0 K, for perfectly ordered crystals, without zero-point energy, spin–orbit coupling, a Hubbard U or long-range dispersion forces. VASP gives the energies, forces and stresses, and our own optimiser moves the atoms and the cell, with the stress corrected for the finite cutoff."}, "structure": {"cell": {"a": 5.472, "b": 7.943, "c": 7.239, "beta": 123}, "sites": [["Li", "2a", 0, 0.2392, 0], ["H", "2a", 0.0041, 0.3972, 0.6037], ["H", "2a", 0.5012, 0.2232, 0.569], ["H", "2a", 0.8992, 0.1523, 0.3287], ["Se", "2a", 0.327, 0.099, 0.7785], ["Se", "2a", 0.6163, 0.3972, 0.2302], ["O", "2a", 0.0758, 0.0228, 0.5282], ["O", "2a", 0.1686, 0.2712, 0.8061], ["O", "2a", 0.4197, 0.293, 0.3023], ["O", "2a", 0.5796, 0.2048, 0.7262], ["O", "2a", 0.814, 0.233, 0.2001], ["O", "2a", 0.9049, 0.4844, 0.4818]], "relaxed_in": "LAK", "starting_structure": "a measured one, of the deuterated compound, from the Crystallography Open Database", "before_relaxation": {"space_group": "Pc", "cell": {"a": 5.447, "b": 7.903, "c": 7.148, "beta": 122.41}, "sites": [["Li", "2a", 0, 0.2433, 0], ["H", "2a", 0.0133, 0.3876, 0.6077], ["H", "2a", 0.4988, 0.2275, 0.5542], ["H", "2a", 0.9005, 0.1484, 0.3247], ["Se", "2a", 0.3295, 0.1008, 0.7674], ["Se", "2a", 0.6189, 0.3946, 0.2291], ["O", "2a", 0.0779, 0.0248, 0.519], ["O", "2a", 0.1717, 0.2737, 0.7975], ["O", "2a", 0.4168, 0.2912, 0.299], ["O", "2a", 0.5755, 0.2012, 0.7121], ["O", "2a", 0.8042, 0.2299, 0.1921], ["O", "2a", 0.9005, 0.4781, 0.4757]]}}, "values": {"volume_Å3_per_atom": 11.0, "density_g_per_cm3": 3.32, "formation_energy_eV_per_atom": -1.128, "band_gap_eV": 4.79, "least_direct_gap_eV": 4.88, "magnetic_order": "none"}, "measured": ["Measured at an unlisted temperature: a = 5.447 Å, b = 7.903 Å, c = 7.148 Å and β = 122.41° (Liminga and Tellgren, Acta Crystallographica B 38, 1551, 1982; COD 2107041). That crystal had deuterium in place of hydrogen. The relaxed volume is 1.6% larger. In the measured cell, the relaxed fractional coordinates put every atom within 0.10 Å of its measured place."], "notes_on_the_results": {"notes": ["Relaxed Li(H₂SeO₃)(HSeO₃): space group Pc, 24 atoms in the primitive cell, 11.00 Å³ per atom, 3.32 g/cm³", "Neighbours: Li has 6 O at 2.07 to 2.24 Å [LiO₆ octahedron, angles 83 to 93°]. H1 and H3 have 1 O at 1.01 to 1.02 Å, and face 1 O at 1.59 to 1.60 Å (O–H···O 171 to 176°). H2 has 1 O at 0.98 Å, and faces 1 O at 1.82 Å (O–H···O 167°). Se1 and Se2 have 3 O at 1.65 to 1.82 Å [SeO₃ trigonal pyramid]. O1 and O2 have 1 H at 1.59 to 1.60 Å on another atom, 1 Se at 1.68 to 1.69 Å and 1 Li at 2.07 to 2.11 Å. O3 has 1 Se at 1.65 Å and 1 Li at 2.18 Å. O4, O5 and O6 have 1 H at 0.98 to 1.02 Å, 1 Se at 1.78 to 1.82 Å and 1 Li at 2.08 to 2.24 Å.", "Formation energy: −1.128 eV per atom, from bcc Li (space group Im-3m), H₂ molecules, trigonal Se (space group P3_121) and O₂ molecules.", "Magnetism: no moments survive from a start with parallel spins.", "Band gap (LAK): 4.79 eV, indirect, from the zone-boundary point k = (0.5, 0, 0) to the zone-boundary point k = (0.5, 0.5, 0). The least direct gap is 4.88 eV, at the zone-boundary point k = (0.5, 0, 0). Here k is in the reciprocal axes of the conventional cell."]}, "run_times": {"this_calculation": ["The learned potential PET-MAD, first guess at the structure, which DFT may not use (24 atoms): 11 s on 4 vCPUs (Intel Xeon).", "VASP, LAK single point (24 atoms, 20 k-points, spin-polarised, light settings): 6.6 min on 4 vCPUs (AMD EPYC).", "VASP, LAK single point (24 atoms, 72 k-points): 5.2 min on 16 vCPUs (AMD EPYC).", "The learned potential PET-OMat, finite-difference Hessian to precondition DFT's relaxation (24 atoms): 12 s on 4 vCPUs (Intel Xeon).", "VASP, LAK relaxation (24 atoms, 20 k-points, 10 steps): 11 min on 16 vCPUs (AMD EPYC).", "VASP, LAK single point with band energies (24 atoms, 40 k-points, bands at 146 k-points): 26 min on 16 vCPUs (AMD EPYC).", "Together these used 12 vCPU-hours."]}}